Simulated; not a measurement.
{"step": "Co(CO)(NO)* → Co(NO)* + CO*", "face": "CoAl(110)", "about": "Part of a network of reactions for the thermal atomic layer deposition of CoAl on itself. The slab was cut from the crystal at rev-vdW-DF2's lattice (a = 2.839 Å), and is 6.2 Å thick, with its lowest 50% of atoms held and Al and Co outermost. It's the face that NiAl and RhAl have lowest in rev-vdW-DF2, and its surface energy is 5% above that of CoAl's own lowest, (210), at the middle of the film's range of chemical potentials. In rev-vdW-DF2's tests of this slab with Cl, CO and an adatom, a finer k-mesh than the energies' moved an energy of adsorption by up to 0.02 eV (0.8%), a wider cell (where the site was the same) by 0.006 eV (0.3%), and more held layers by 0.04 eV (1.9%), where the percentages are of those energies' mean size. The clean slab has no moment in rev-vdW-DF2, but r²SCAN+rVV10 has a magnetic state that is 41 meV an atom lower, which isn't used.", "method": "Plane-wave PAW DFT in our DFT code. rev-vdW-DF2 made the structures and vibrations, from starts that learned potentials proposed, and r²SCAN+rVV10, optB88-vdW and RPBE are single points on those structures. optB88-vdW is close kin to rev-vdW-DF2, so their agreement shows little, and RPBE has no dispersion, so it binds large fragments too weakly. A star marks what is adsorbed. Each fragment is alone in its cell on a clean face, where a film that grows is crowded and rough. Energies are electronic, with no zero-point energy unless they say so. The slab is Al32Co32, with its lowest 32 atoms held, in a cell of 0.91 nm² by 22.5 Å, with a dipole correction. Its k-mesh is 2×2 shifted for structures and 3×3 shifted for energies, which are extrapolated from a Gaussian smearing of 0.2 eV. Each energy had a search for lower electronic states. rev-vdW-DF2's also tested for a magnet, and the other methods have spin only where it found one. Wavenumbers are with the slab held still, so by the reduced mass the stretch of a bond to one of its atoms is too low, by up to about half where that atom is much the lighter. Reactants and products are each at their lowest found, and apart, from runs that aren't among those timed here. Atoms count as bonded within 1.22 times the sum of their covalent radii plus 0.1 Å, and hollows of different stacking aren't told apart.", "search": "The learned potential PET-MAD began 18 scans and 40 guesses with the bonds half made, and refined the lowest, which it also tried at 24 other places. Another learned potential climbed from 32 copies of the lowest tops. DFT tried 4 of the lowest paths, and a lower one may exist. Moves between sites and conformers are taken to be faster than the step. One calculator jumped between all these structures, which is the likely cause of any warning on its trajectory's energy.", "known_errors": ["Against 15 barriers of small molecules on Ru, Rh, Ir and NiAl, derived from measurements (three are those of functionals that match molecular beams, one of them RPBE), the mean absolute error was 0.41 eV (46% of the mean size) in rev-vdW-DF2, 0.50 (55%) in r²SCAN+rVV10, 0.35 (39%) in optB88-vdW and 0.16 (18%) in RPBE. On average rev-vdW-DF2 put the 7 from the gas 0.56 eV (77%) too low, the 5 splittings on the surface 0.29 eV (31%) too low and the 3 recombinations 0.28 eV (22%) too high. In rev-vdW-DF2, 29 differences between them of over 0.2 eV (0.87 on average) were 58% off, and 86% had the right sign. So rev-vdW-DF2 missed our pass mark (0.2 eV and 25%, with differences under 50% off and 85% right in sign). RPBE met it. Trends between faces are barely tested. No measured case had a halogen, a precursor or a large ligand, or was on Mo or a silicide.", "In all 26 whole reactions that were checked against tabulated enthalpies (of metal halides, carbonyls and RuO₄), all four methods put the way from the gaseous precursor to the film too far uphill, by a mean 1.6 to 1.9 eV a molecule (47% to 57% of the mean size). Their spread doesn't show this error, and how it's shared among the steps is unknown.", "A random 162 steps were searched again on PET-MAD alone, about three times as hard and from another seed. In rev-vdW-DF2 its top was over 0.1 eV lower (about 14% of a typical barrier) in 24, and that much higher in 11. Only 10 of the lower ones were converged saddles that lead to the products, and those were at most 0.5 eV lower.", "As a test of the program alone, VASP made r²SCAN+rVV10 single points on the same structures for 1099 steps of smaller fragments without spin. Its barriers differed from our DFT code's by a mean 0.004 eV (0.6% of their mean size), and by at most 0.03."], "outcome": "The top is a saddle that was converged on DFT's forces, with a negative curvature along its mode. DFT relaxations from its two sides gave the structures before and after it. Those could stop at 0.05 eV/Å, so either may be a shelf and no true minimum.", "top_above_the_reactants_eV": {"rev-vdW-DF2": 0.35, "r²SCAN+rVV10": 0.48, "optB88-vdW": 0.28, "RPBE": -0.03, "range": "0.51 eV, 179% of their mean size (0.20 eV without RPBE)"}, "reaction_energy_eV": {"rev-vdW-DF2": 0.0, "r²SCAN+rVV10": 0.09, "optB88-vdW": -0.08, "RPBE": -0.47, "range": "0.56 eV, 350% of their mean size (0.17 eV without RPBE)", "signs": "differ"}, "rates": {"about": "By transition-state theory, at kT/h over the highest in free energy of the top and the two sides, with no tunnelling, diffusion or count of equivalent paths. Where two fragments meet, a constant is per site, and is to be multiplied by both coverages. The adsorbate's atoms vibrate harmonically on a rigid slab, with imaginary modes and those under 50 cm⁻¹ raised to that, which understates the entropy of what is loosely bound.", "°C": [200, 300, 400], "forward": {"rev-vdW-DF2_zero_point_change_to_the_top_eV": -0.02, "rev-vdW-DF2_prefactor_over_the_top_at_300_°C_per_s": "8.7e+13", "log10_rate_constant_per_s": {"rev-vdW-DF2": [10.4, 11.1, 11.6], "r²SCAN+rVV10": [9.0, 9.9, 10.6], "optB88-vdW": [11.1, 11.7, 12.1], "RPBE": [13.0, 13.1, 13.1], "range": [4.0, 3.2, 2.5], "range_without_RPBE": [2.1, 1.8, 1.5]}}, "backward": {"rev-vdW-DF2_zero_point_change_to_the_top_eV": -0.03, "rev-vdW-DF2_prefactor_over_the_top_at_300_°C_per_s": "2.8e+12", "log10_rate_constant_per_s": {"rev-vdW-DF2": [9.1, 9.7, 10.1], "r²SCAN+rVV10": [8.6, 9.3, 9.8], "optB88-vdW": [8.9, 9.5, 10.0], "RPBE": [6.6, 7.5, 8.2], "range": [2.5, 2.2, 1.9], "range_without_RPBE": [0.5, 0.4, 0.3]}}}, "in_rev-vdW-DF2": {"apart": {"Co(CO)(NO)*": "Co to 2 Al and 2 Co; C to 2 Al and 2 Co; N to 1 Co", "Co(NO)*": "Co to 2 Al and 2 Co", "CO*": "C to 1 Co"}, "along_the_path": {"before": {"eV_against_the_top_on_the_structures_mesh": -0.2, "parting_Co1–O3_Å": 2.08, "bonded": "Co to 2 Al and 2 Co; C to 2 Al and 2 Co"}, "top": {"eV_against_the_top_on_the_structures_mesh": 0.0, "parting_Co1–O3_Å": 3.06, "bonded": "Co to 2 Al and 2 Co; C to 2 Co"}, "after": {"eV_against_the_top_on_the_structures_mesh": -0.35, "parting_Co1–O3_Å": 4.48, "bonded": "Co to 2 Al and 2 Co; C to 1 Co"}}, "at_the_top": {"bonds_to_the_slab_Å": {"Co1–Co(s)": [2.28, 2.32], "Co1–Al(s)": [2.59, 2.59], "C2–Co(s)": [1.78, 2.22]}, "own_bonds_Å": {"C2–O3": 1.19, "Co1–N4": 1.64, "N4–O5": 1.17}, "bader_charge_e": -0.86, "bader_charges_e": {"Co1": 0.02, "C2": 0.51, "O3": -1.1, "N4": 0.08, "O5": -0.37}, "work_function_eV": {"clean": 5.0, "with_it": 5.25}, "d_band_centre_of_the_bonded_atoms_when_clean_eV": -0.72, "moment_of_the_cell_μB": 1.6, "largest_move_of_a_slab_atom_Å": 0.16, "wavenumbers_cm-1": "155i 20 31 87 109 114 169 184 320 373 393 419 602 1773 1813", "structure_Å": "Co1 0.00 0.00 1.65; C2 1.82 2.58 1.37; O3 1.69 2.39 2.53; N4 -0.48 -0.70 3.05; O5 -0.88 -1.30 3.96; Al(s) -1.65 1.21 0.05; Al(s) 1.68 -1.14 0.05; Co(s) -0.81 -1.14 -0.15; Co(s) 0.87 1.23 -0.12; Co(s) 2.38 3.37 -0.12"}}, "notes": ["In RPBE the top lies below the reactants or the products, so the barrier is only the rise to the higher of those."], "doubts": ["Some of these results are doubtful; see the notes after them."], "notes_on_the_results": {"doubts": ["Co(CO)(NO)* has a ligand that touches its Co only by another atom than the usual C, which is 2.50 Å away.", "Co(CO)(NO)* has a moment, but r²SCAN+rVV10 would make the whole slab a magnet. So that method ran without spin, and its energy includes rev-vdW-DF2's change with spin, of -0.01 eV.", "Co(NO)* has a moment, but r²SCAN+rVV10 would make the whole slab a magnet. So that method ran without spin, and its energy includes rev-vdW-DF2's change with spin, of -0.03 eV.", "The top has a moment, but r²SCAN+rVV10 would make the whole slab a magnet. So that method ran without spin, and its energy includes rev-vdW-DF2's change with spin, of -0.05 eV.", "The top has a moment in RPBE that differs from rev-vdW-DF2's by over 2 μB, so that energy may include the slab's own magnetism."]}, "run_times": ["a search for a fragment's poses with the learned potential PET-MAD (69 atoms): 680 s on 16 vCPUs (AMD EPYC).", "a search for a step's saddles with the learned potential PET-MAD (69 atoms): 728 s on 16 vCPUs (AMD EPYC).", "rev-vdW-DF2 search for a saddle and its ends in our DFT code, with the learned potential PET-MAD choosing the steps, 2 runs (69 atoms): 1,491 to 2,307 s each on 16 vCPUs (AMD EPYC).", "rev-vdW-DF2 relaxation of a slab in our DFT code (64 atoms): 17 s on 16 vCPUs (AMD EPYC).", "rev-vdW-DF2 single point on a slab in our DFT code, with a search for lower electronic states, 4 runs (64 to 69 atoms): 11 to 989 s each on 16 vCPUs (AMD EPYC).", "r²SCAN+rVV10 single point on a slab in our DFT code, with a search for lower electronic states, 2 runs (64 to 69 atoms): 62 to 107 s each on 16 vCPUs (AMD EPYC).", "optB88-vdW single point on a slab in our DFT code, with a search for lower electronic states, 2 runs (64 to 69 atoms): 23 to 279 s each on 16 vCPUs (AMD EPYC).", "RPBE single point on a slab in our DFT code, with a search for lower electronic states, 2 runs (64 to 69 atoms): 15 to 616 s each on 16 vCPUs (AMD EPYC).", "searches for saddles and their ends with a learned potential, and not DFT (69 atoms): 18 s on one shared H100.", "rev-vdW-DF2 force constants of an adsorbate by finite differences in our DFT code (69 atoms): 753 s on 16 vCPUs (AMD EPYC)."]}